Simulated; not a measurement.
{"formula": "Y3Co11B4", "space_group": "P6/mmm", "property": "Raman spectrum", "method": {"name": "harmonic modes at Γ, from force constants by displacements in r²SCAN", "program": "The DFT code, with our own scripts for the modes and their symmetries", "known_error": "In our tests on 8 metals, half of 23 measured Raman lines were met within 2.1%, but three were 13 to 15% off."}, "notes": ["Only a few kinds of bond are examined in naming a mode's motion, so it may also stretch others.", "The lines' areas aren't calculated.", "Scattering by magnons is left out.", "The k-points can move a metal's low modes far: in our tests a denser mesh raised one by half in one metal, and made a large imaginary one real in another.", "The remaining notes are on the crystal's structure and ground state.", "r²SCAN puts the magnetic metals Cr, Fe and Co too low in energy beside many of their compounds, so one that has been made can seem unstable, most of all where that element is among its competing phases.", "r²SCAN can give a metal moments that are too large, or that the real one lacks, and can choose the wrong order."], "caution": "Some of these results are doubtful; see the notes after them.", "values": {"lines_allowed_by_symmetry": 10, "total_efficiency_1e-9_per_cm_per_sr": null, "optical_modes_by_where_symmetry_allows_them": {"Raman": "3A1g + 4E1g + 3E2g", "infrared": "5A2u + 7E1u", "neither Raman nor infrared": "3B1g + 2B1u + B2g + 3B2u + 3E2u"}}, "structure": {"cell": {"a": 5.035, "c": 9.671}, "sites": [["Y", "1a", 0, 0, 0], ["Y", "2e", 0, 0, 0.3443], ["Co", "2c", "1/3", "2/3", 0], ["Co", "3g", 0.5, 0, 0.5], ["Co", "6i", 0.5, 0, 0.1996], ["B", "4h", "1/3", "2/3", 0.352]], "relaxed_in": "r²SCAN", "starting_structure": "a calculated one from the Open Quantum Materials Database"}, "ground_state": {"method": "r²SCAN", "program": "dft", "energy_above_hull_meV_per_atom": 46, "magnetic_order": "ferromagnetic", "kind_of_order_is_decided_in_this_method": false}, "notes_on_the_results": {"notes": ["In r²SCAN the crystal has no gap, so any laser would be in resonance.", "Its harmonic spectrum, by frozen waves, isn't settled, since shifts of the atoms by about 0.003 Å changed the energy or the moments by more than harmonic forces allow. So its stability isn't known, and the same may have spoilt the numbers here.", "The remaining notes are on the crystal's structure and ground state.", "The magnetic order is undecided, since the lowest states are too close to rank with confidence."]}, "run_times": {"this_property": ["r²SCAN finite-difference Γ-point phonons with their ground state (18 atoms, 500 k-points, spin-polarised): 39 min on 16 vCPUs (AMD EPYC)."]}}